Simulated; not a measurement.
{"material": "amorphous Al₂Mg₂O₅ on GaN", "family": "amorphous insulators on GaN and silicon carbide", "design": {"channel": "GaN", "host": "Mg", "guest": "Al", "share": 0.5, "nitrogen": 0}, "what": "one periodic stack of amorphous Al₂Mg₂O₅ and GaN(0001), with two interfaces", "formula": "Al30Ga120Mg30H18N120O84", "method": "Quenched from the melt with the learned potential PET-MAD, and partly relaxed in r²SCAN with the channel's inner planes held. The barriers use this stack's line-up, HSE06 edges for the channel, and dielectric-dependent PBE0 edges for the vibrating glass. The channel is two mirrored halves, whose backs are capped with hydrogen and face each other across a gap.", "check_against_measurements": {"summary": "Barriers for holes were compared with 18 photoemission values from three groups, mostly of simple oxides on GaN. A change of insulator within one group's values was 0.63 eV off, against 1.03 eV for predicting no change, but among the metal oxides alone it was hardly better than predicting no change. Barriers for electrons failed the same check (1.6 eV off, no better than no change), and oxynitrides, the interface's own dipole and the other properties are unchecked.", "properties": {"barrier for holes": {"bar": "missed, with an error in a change of 0.63 eV, where 0.5 was allowed and predicting no change gives 1.03", "least_change_taken_as_resolved": "0.65 eV"}}, "failed": {"barrier for electrons": "an error in a change of 1.63 eV, against a bar of 0.50 and 1.60 for predicting no change"}}, "known_limit": "Against 12 measured cases on GaN and SiC, ten of this method's conduction edges were within about 0.8 eV, as often high as low. MgO's was about 3 eV too low, and that of an oxide of Al and Ti 1.5 eV too high. So a change in the barrier for electrons between insulators was no better than predicting none.", "caveats": ["By our own rule, a cell is partly crystallised if its cations' strongest Bragg peak is over half a perfect crystal's. Glassy ones have 0.15 to 0.4 of it, and some lie between.", "The hybrid's gaps of these glasses can miss those of real films by about 2 eV either way. Silica's is 9.9 eV against a measured 8.9 (Afanas'ev and Stesmans, 2000), and MgO's barriers on GaN are 2.3 eV for holes and 0.1 for electrons, against a measured 1.2 and 2.8 (Supardan and colleagues, 2019)."], "against_photoemission": "This very pair wasn't compared. In the check's Al₂O₃ on GaN, the insulator's conduction edge over the channel's valence edge is 0.13 eV above the median of 3 series of measurements (whose values span 0.8 eV), and the barrier for holes is within 0.1 eV of the median of 2 series of measurements (whose values span 0.8 eV). In the check's Al₀.₆₄Ti₀.₃₆O₁.₆₈ on GaN, the insulator's conduction edge over the channel's valence edge is 1.55 eV above one group's measured value, and the barrier for holes is 0.66 eV above one group's measured value. In the check's MgO on GaN, the insulator's conduction edge over the channel's valence edge is 2.91 eV below one group's measured value, and the barrier for holes is 1.12 eV above one group's measured value. This design may miss by another amount.", "quench_ps": 13.8, "partly_crystallised": false, "strongest_bragg_peak_of_the_cations": 0.237, "barriers_ev": {"electrons": 2.495, "holes": 0.944}, "r2scan_gap_at_one_k_point_ev": 1.663, "largest_force_left_ev_angstrom": 0.089, "structure_from_learned_potential": {"lattice_angstrom": [[9.567, 5.524, 0.0], [-9.567, 5.524, 0.0], [0.0, 0.0, 48.685]], "sites_fractional": [["Ga", 0.0004, 0.5, 0.5752], ["Ga", 0.1681, 0.8327, 0.5764], ["Ga", 0.0041, 0.9994, 0.578], ["Ga", 0.1684, 0.338, 0.5763], ["Ga", 0.3394, 0.6696, 0.5764], ["Ga", 0.3281, 0.159, 0.5761], ["Ga", 0.502, 0.4982, 0.576], ["Ga", 0.6689, 0.8318, 0.5751], ["Ga", 0.5017, 0.9981, 0.5757], ["Ga", 0.6676, 0.3325, 0.5741], ["Ga", 0.835, 0.6681, 0.5747], ["Ga", 0.8395, 0.1692, 0.5759], ["N", 0.1695, 0.6656, 0.5642], ["N", 0.3351, 0.9969, 0.5627], ["N", 0.1659, 0.1689, 0.5639], ["N", 0.336, 0.5027, 0.5632], ["N", 0.5024, 0.8328, 0.5624], ["N", 0.4978, 0.3274, 0.5631], ["N", 0.6672, 0.6647, 0.5624], ["N", 0.838, 0.001, 0.564], ["N", 0.6697, 0.166, 0.5632], ["N", 0.8348, 0.4999, 0.5625], ["N", 0.0029, 0.834, 0.5627], ["N", 0.0021, 0.3361, 0.5623], ["Ga", 0.1675, 0.6669, 0.5232], ["Ga", 0.3337, 0.9997, 0.5228], ["Ga", 0.1662, 0.1669, 0.5233], ["Ga", 0.3337, 0.5005, 0.5231], ["Ga", 0.5001, 0.8331, 0.5226], ["Ga", 0.4992, 0.3324, 0.5229], ["Ga", 0.6664, 0.6661, 0.5226], ["Ga", 0.8347, 0.0003, 0.5233], ["Ga", 0.6671, 0.1662, 0.5229], ["Ga", 0.8337, 0.5002, 0.5224], ["Ga", 0.0007, 0.834, 0.5229], ["Ga", 0.0004, 0.3336, 0.5225], ["N", 0.0, 0.5, 0.5098], ["N", 0.1667, 0.8333, 0.5098], ["N", 0.0, 0.0, 0.5098], ["N", 0.1667, 0.3333, 0.5098], ["N", 0.3333, 0.6667, 0.5098], ["N", 0.3333, 0.1667, 0.5098], ["N", 0.5, 0.5, 0.5098], ["N", 0.6667, 0.8333, 0.5098], ["N", 0.5, 0.0, 0.5098], ["N", 0.6667, 0.3333, 0.5098], ["N", 0.8333, 0.6667, 0.5098], ["N", 0.8333, 0.1667, 0.5098], ["Ga", 0.0, 0.5, 0.4696], ["Ga", 0.1667, 0.8333, 0.4696], ["Ga", 0.0, 0.0, 0.4696], ["Ga", 0.1667, 0.3333, 0.4696], ["Ga", 0.3333, 0.6667, 0.4696], ["Ga", 0.3333, 0.1667, 0.4696], ["Ga", 0.5, 0.5, 0.4696], ["Ga", 0.6667, 0.8333, 0.4696], ["Ga", 0.5, 0.0, 0.4696], ["Ga", 0.6667, 0.3333, 0.4696], ["Ga", 0.8333, 0.6667, 0.4696], ["Ga", 0.8333, 0.1667, 0.4696], ["N", 0.1667, 0.6667, 0.4565], ["N", 0.3333, 1.0, 0.4565], ["N", 0.1667, 0.1667, 0.4565], ["N", 0.3333, 0.5, 0.4565], ["N", 0.5, 0.8333, 0.4565], ["N", 0.5, 0.3333, 0.4565], ["N", 0.6667, 0.6667, 0.4565], ["N", 0.8333, 1.0, 0.4565], ["N", 0.6667, 0.1667, 0.4565], ["N", 0.8333, 0.5, 0.4565], ["N", 0.0, 0.8333, 0.4565], ["N", 1.0, 0.3333, 0.4565], ["Ga", 0.1667, 0.6667, 0.4163], ["Ga", 0.3333, 1.0, 0.4163], ["Ga", 0.1667, 0.1667, 0.4163], ["Ga", 0.3333, 0.5, 0.4163], ["Ga", 0.5, 0.8333, 0.4163], ["Ga", 0.5, 0.3333, 0.4163], ["Ga", 0.6667, 0.6667, 0.4163], ["Ga", 0.8333, 1.0, 0.4163], ["Ga", 0.6667, 0.1667, 0.4163], ["Ga", 0.8333, 0.5, 0.4163], ["Ga", 0.0, 0.8333, 0.4163], ["Ga", 1.0, 0.3333, 0.4163], ["N", 0.0, 0.5, 0.4031], ["N", 0.1667, 0.8333, 0.4031], ["N", 0.0, 0.0, 0.4031], ["N", 0.1667, 0.3333, 0.4031], ["N", 0.3333, 0.6667, 0.4031], ["N", 0.3333, 0.1667, 0.4031], ["N", 0.5, 0.5, 0.4031], ["N", 0.6667, 0.8333, 0.4031], ["N", 0.5, 0.0, 0.4031], ["N", 0.6667, 0.3333, 0.4031], ["N", 0.8333, 0.6667, 0.4031], ["N", 0.8333, 0.1667, 0.4031], ["Ga", 0.0, 0.5, 0.3629], ["Ga", 0.1667, 0.8333, 0.3629], ["Ga", 0.0, 0.0, 0.3629], ["Ga", 0.1667, 0.3333, 0.3629], ["Ga", 0.3333, 0.6667, 0.3629], ["Ga", 0.3333, 0.1667, 0.3629], ["Ga", 0.5, 0.5, 0.3629], ["Ga", 0.6667, 0.8333, 0.3629], ["Ga", 0.5, 0.0, 0.3629], ["Ga", 0.6667, 0.3333, 0.3629], ["Ga", 0.8333, 0.6667, 0.3629], ["Ga", 0.8333, 0.1667, 0.3629], ["N", 0.1667, 0.6667, 0.3498], ["N", 0.3333, 1.0, 0.3498], ["N", 0.1667, 0.1667, 0.3498], ["N", 0.3333, 0.5, 0.3498], ["N", 0.5, 0.8333, 0.3498], ["N", 0.5, 0.3333, 0.3498], ["N", 0.6667, 0.6667, 0.3498], ["N", 0.8333, 1.0, 0.3498], ["N", 0.6667, 0.1667, 0.3498], ["N", 0.8333, 0.5, 0.3498], ["N", 0.0, 0.8333, 0.3498], ["N", 1.0, 0.3333, 0.3498], ["H", 0.3333, 1.0, 0.3288], ["H", 0.1667, 0.1667, 0.3288], ["H", 0.3333, 0.5, 0.3288], ["H", 0.5, 0.8333, 0.3288], ["H", 0.6667, 0.6667, 0.3288], ["H", 0.6667, 0.1667, 0.3288], ["H", 0.8333, 0.5, 0.3288], ["H", 0.0, 0.8333, 0.3288], ["H", 1.0, 0.3333, 0.3288], ["Ga", 0.0008, 0.5027, 0.0006], ["Ga", 0.1727, 0.8352, 0.0002], ["Ga", 0.0032, 0.0022, 0.9988], ["Ga", 0.1662, 0.3344, 0.0013], ["Ga", 0.3359, 0.6669, 0.0014], ["Ga", 0.3318, 0.1697, 0.0011], ["Ga", 0.5033, 0.5029, 0.0033], ["Ga", 0.6702, 0.8341, 0.9996], ["Ga", 0.5009, 0.9993, 0.0006], ["Ga", 0.6651, 0.3351, 0.0007], ["Ga", 0.8406, 0.6706, 0.9987], ["Ga", 0.8384, 0.1726, 0.9975], ["N", 0.1701, 0.6681, 0.0138], ["N", 0.3359, 0.0036, 0.0128], ["N", 0.1652, 0.1667, 0.014], ["N", 0.3339, 0.5008, 0.0139], ["N", 0.5039, 0.8346, 0.0135], ["N", 0.4992, 0.3338, 0.0144], ["N", 0.6739, 0.6697, 0.0135], ["N", 0.8356, 0.0036, 0.0115], ["N", 0.6681, 0.1674, 0.0123], ["N", 0.8324, 0.5013, 0.0129], ["N", 0.0064, 0.8375, 0.0128], ["N", 0.9998, 0.3361, 0.0135], ["Ga", 0.167, 0.6667, 0.0537], ["Ga", 0.3335, 0.0003, 0.0534], ["Ga", 0.1659, 0.1661, 0.0536], ["Ga", 0.3328, 0.4999, 0.054], ["Ga", 0.5011, 0.8336, 0.0536], ["Ga", 0.4999, 0.3329, 0.0541], ["Ga", 0.6688, 0.6679, 0.0535], ["Ga", 0.8339, 0.001, 0.0524], ["Ga", 0.6676, 0.1668, 0.0528], ["Ga", 0.8332, 0.5006, 0.0532], ["Ga", 0.0008, 0.8341, 0.053], ["Ga", 0.9993, 0.3333, 0.0533], ["N", 0.0, 0.5, 0.0665], ["N", 0.1667, 0.8333, 0.0665], ["N", 0.0, 0.0, 0.0665], ["N", 0.1667, 0.3333, 0.0665], ["N", 0.3333, 0.6667, 0.0665], ["N", 0.3333, 0.1667, 0.0665], ["N", 0.5, 0.5, 0.0665], ["N", 0.6667, 0.8333, 0.0665], ["N", 0.5, 0.0, 0.0665], ["N", 0.6667, 0.3333, 0.0665], ["N", 0.8333, 0.6667, 0.0665], ["N", 0.8333, 0.1667, 0.0665], ["Ga", 0.0, 0.5, 0.1067], ["Ga", 0.1667, 0.8333, 0.1067], ["Ga", 0.0, 0.0, 0.1067], ["Ga", 0.1667, 0.3333, 0.1067], ["Ga", 0.3333, 0.6667, 0.1067], ["Ga", 0.3333, 0.1667, 0.1067], ["Ga", 0.5, 0.5, 0.1067], ["Ga", 0.6667, 0.8333, 0.1067], ["Ga", 0.5, 0.0, 0.1067], ["Ga", 0.6667, 0.3333, 0.1067], ["Ga", 0.8333, 0.6667, 0.1067], ["Ga", 0.8333, 0.1667, 0.1067], ["N", 0.1667, 0.6667, 0.1198], ["N", 0.3333, 1.0, 0.1198], ["N", 0.1667, 0.1667, 0.1198], ["N", 0.3333, 0.5, 0.1198], ["N", 0.5, 0.8333, 0.1198], ["N", 0.5, 0.3333, 0.1198], ["N", 0.6667, 0.6667, 0.1198], ["N", 0.8333, 1.0, 0.1198], ["N", 0.6667, 0.1667, 0.1198], ["N", 0.8333, 0.5, 0.1198], ["N", 0.0, 0.8333, 0.1198], ["N", 1.0, 0.3333, 0.1198], ["Ga", 0.1667, 0.6667, 0.16], ["Ga", 0.3333, 1.0, 0.16], ["Ga", 0.1667, 0.1667, 0.16], ["Ga", 0.3333, 0.5, 0.16], ["Ga", 0.5, 0.8333, 0.16], ["Ga", 0.5, 0.3333, 0.16], ["Ga", 0.6667, 0.6667, 0.16], ["Ga", 0.8333, 1.0, 0.16], ["Ga", 0.6667, 0.1667, 0.16], ["Ga", 0.8333, 0.5, 0.16], ["Ga", 0.0, 0.8333, 0.16], ["Ga", 1.0, 0.3333, 0.16], ["N", 0.0, 0.5, 0.1732], ["N", 0.1667, 0.8333, 0.1732], ["N", 0.0, 0.0, 0.1732], ["N", 0.1667, 0.3333, 0.1732], ["N", 0.3333, 0.6667, 0.1732], ["N", 0.3333, 0.1667, 0.1732], ["N", 0.5, 0.5, 0.1732], ["N", 0.6667, 0.8333, 0.1732], ["N", 0.5, 0.0, 0.1732], ["N", 0.6667, 0.3333, 0.1732], ["N", 0.8333, 0.6667, 0.1732], ["N", 0.8333, 0.1667, 0.1732], ["Ga", 0.0, 0.5, 0.2134], ["Ga", 0.1667, 0.8333, 0.2134], ["Ga", 0.0, 0.0, 0.2134], ["Ga", 0.1667, 0.3333, 0.2134], ["Ga", 0.3333, 0.6667, 0.2134], ["Ga", 0.3333, 0.1667, 0.2134], ["Ga", 0.5, 0.5, 0.2134], ["Ga", 0.6667, 0.8333, 0.2134], ["Ga", 0.5, 0.0, 0.2134], ["Ga", 0.6667, 0.3333, 0.2134], ["Ga", 0.8333, 0.6667, 0.2134], ["Ga", 0.8333, 0.1667, 0.2134], ["N", 0.1667, 0.6667, 0.2265], ["N", 0.3333, 1.0, 0.2265], ["N", 0.1667, 0.1667, 0.2265], ["N", 0.3333, 0.5, 0.2265], ["N", 0.5, 0.8333, 0.2265], ["N", 0.5, 0.3333, 0.2265], ["N", 0.6667, 0.6667, 0.2265], ["N", 0.8333, 1.0, 0.2265], ["N", 0.6667, 0.1667, 0.2265], ["N", 0.8333, 0.5, 0.2265], ["N", 0.0, 0.8333, 0.2265], ["N", 1.0, 0.3333, 0.2265], ["H", 0.3333, 1.0, 0.2475], ["H", 0.1667, 0.1667, 0.2475], ["H", 0.3333, 0.5, 0.2475], ["H", 0.5, 0.8333, 0.2475], ["H", 0.6667, 0.6667, 0.2475], ["H", 0.6667, 0.1667, 0.2475], ["H", 0.8333, 0.5, 0.2475], ["H", 0.0, 0.8333, 0.2475], ["H", 1.0, 0.3333, 0.2475], ["Al", 0.4892, 0.3457, 0.9509], ["O", 0.1714, 0.9615, 0.7726], ["O", 0.2437, 0.7178, 0.8665], ["O", 0.1961, 0.8114, 0.9621], ["O", 0.3605, 0.6901, 0.6165], ["Mg", 0.2939, 0.4815, 0.7941], ["O", 0.7866, 0.3322, 0.7194], ["O", 0.8186, 0.7967, 0.6692], ["O", 0.5576, 0.37, 0.7678], ["O", 0.6028, 0.5731, 0.6872], ["Mg", 0.4112, 0.3731, 0.7487], ["Al", 0.822, 0.5053, 0.6261], ["Al", 0.1886, 0.5022, 0.6813], ["O", 0.4829, 0.7183, 0.7206], ["O", 0.0642, 0.6203, 0.8107], ["O", 0.1588, 0.378, 0.6133], ["O", 0.0255, 0.3891, 0.6641], ["O", 0.5474, 0.7928, 0.8685], ["Al", 0.4215, 0.8446, 0.877], ["O", 0.0512, 0.6957, 0.9135], ["Al", 0.1601, 0.5944, 0.8377], ["O", 0.7238, 0.7245, 0.757], ["O", 0.3059, 0.5948, 0.8243], ["O", 0.9036, 0.7534, 0.8001], ["Mg", 0.6784, 0.1688, 0.628], ["O", 0.4779, 0.4676, 0.6125], ["O", 0.6411, 0.7522, 0.8149], ["Al", 0.3564, 0.8294, 0.9481], ["O", 0.6647, 0.8232, 0.6129], ["O", 0.3303, 0.4831, 0.6686], ["Al", 0.0412, 0.9339, 0.7974], ["Mg", 0.0827, 0.5748, 0.771], ["O", 0.1118, 0.2067, 0.851], ["Mg", 0.7184, 0.3647, 0.7546], ["Mg", 0.7188, 0.9244, 0.8382], ["O", 0.6204, 0.3127, 0.9633], ["Mg", 0.3442, 0.5034, 0.6293], ["O", 0.4733, 0.627, 0.9154], ["O", 0.4854, 0.3531, 0.9163], ["Mg", 0.3042, 0.9041, 0.7518], ["O", 0.0344, 0.4466, 0.8554], ["Al", 0.0259, 0.6759, 0.9481], ["O", 0.3582, 0.2337, 0.8677], ["O", 0.2013, 0.2249, 0.7517], ["O", 0.0073, 0.5209, 0.963], ["Mg", 0.8376, 0.3629, 0.6816], ["Al", 0.5099, 0.6553, 0.9501], ["Mg", 0.3297, 0.0315, 0.8049], ["Al", 0.1075, 0.3141, 0.7438], ["O", 0.6973, 0.0225, 0.7127], ["O", 0.3718, 0.686, 0.9628], ["O", 0.9853, 0.5022, 0.6159], ["Al", 0.3386, 0.3146, 0.8982], ["O", 0.4442, 0.0101, 0.6871], ["Al", 0.1565, 0.0496, 0.7422], ["O", 0.391, 0.4074, 0.8185], ["O", 0.9849, 0.9482, 0.7294], ["Al", 0.7705, 0.8012, 0.7911], ["O", 0.8596, 0.2063, 0.6134], ["Mg", 0.6521, 0.1652, 0.9506], ["Al", 0.6104, 0.0235, 0.7848], ["O", 0.1729, 0.8334, 0.6143], ["Al", 0.8939, 0.5903, 0.8041], ["O", 0.648, 0.9001, 0.7676], ["Mg", 0.4881, 0.6207, 0.8373], ["Mg", 0.6072, 0.755, 0.6879], ["O", 0.45, 0.2905, 0.6636], ["Al", 0.7749, 0.179, 0.7321], ["Mg", 0.697, 0.2442, 0.8294], ["O", 0.6075, 0.5727, 0.8644], ["O", 0.1525, 0.9399, 0.6653], ["O", 0.1785, 0.2188, 0.9144], ["O", 0.7129, 0.1826, 0.6655], ["Al", 0.5687, 0.7316, 0.7524], ["O", 0.098, 0.9386, 0.88], ["Mg", 0.9963, 0.54, 0.887], ["Al", 0.6061, 0.025, 0.683], ["Mg", 0.4784, 0.3041, 0.6266], ["O", 0.7372, 0.4607, 0.8211], ["O", 0.9053, 0.6832, 0.707], ["Mg", 0.3923, 0.1533, 0.6942], ["Mg", 0.9937, 0.8814, 0.6923], ["O", 0.9147, 0.9743, 0.7859], ["Al", 0.6081, 0.6912, 0.8902], ["O", 0.3045, 0.4331, 0.8766], ["O", 0.4939, 0.9874, 0.9617], ["Mg", 0.8526, 0.9916, 0.7479], ["O", 0.6809, 0.0643, 0.8193], ["Al", 0.4743, 0.1725, 0.861], ["O", 0.4275, 0.0046, 0.8728], ["Al", 0.168, 0.9789, 0.63], ["Mg", 0.0154, 0.3644, 0.9456], ["Mg", 0.2548, 0.8603, 0.6879], ["O", 0.1583, 0.0116, 0.8242], ["O", 0.8857, 0.9237, 0.8509], ["O", 0.3592, 0.8081, 0.9126], ["O", 0.8879, 0.5475, 0.768], ["Mg", 0.1801, 0.6837, 0.6337], ["O", 0.0123, 0.972, 0.6155], ["Mg", 0.2822, 0.5784, 0.9021], ["Al", 0.0033, 0.3489, 0.6291], ["O", 0.0155, 0.0137, 0.9602], ["Al", 0.3122, 0.6077, 0.7366], ["O", 0.1378, 0.4342, 0.7699], ["O", 0.8111, 0.508, 0.6613], ["O", 0.7025, 0.1796, 0.765], ["O", 0.3124, 0.1304, 0.6137], ["Al", 0.4406, 0.4181, 0.683], ["O", 0.3238, 0.2032, 0.9634], ["O", 0.2341, 0.7057, 0.746], ["O", 0.8344, 0.2041, 0.9602], ["O", 0.0819, 0.4409, 0.9092], ["O", 0.8893, 0.7008, 0.9616], ["O", 0.5707, 0.871, 0.6625], ["O", 0.2537, 0.9967, 0.7211], ["Al", 0.2911, 0.3218, 0.8474], ["O", 0.9369, 0.1899, 0.738], ["O", 0.4879, 0.1851, 0.8242], ["O", 0.2122, 0.6706, 0.6728], ["Mg", 0.9015, 0.7886, 0.8785], ["O", 0.7688, 0.7786, 0.9065], ["O", 0.3942, 0.3174, 0.7122], ["O", 0.6756, 0.3413, 0.6134], ["O", 0.8279, 0.6541, 0.6125], ["Al", 0.7792, 0.6251, 0.6814], ["Al", 0.7116, 0.4893, 0.8586], ["O", 0.1905, 0.4575, 0.7169], ["O", 0.1437, 0.3153, 0.9641], ["O", 0.8785, 0.6049, 0.8688], ["Al", 0.5295, 0.8437, 0.6278], ["Mg", 0.8462, 0.8385, 0.9429], ["O", 0.5026, 0.5031, 0.9648], ["Mg", 0.084, 0.3287, 0.8773], ["Mg", 0.5367, 0.3655, 0.8059], ["O", 0.6672, 0.8001, 0.962], ["Al", 0.0685, 0.0283, 0.8536], ["Mg", 0.8774, 0.6972, 0.7449], ["O", 0.4147, 0.5652, 0.7614], ["O", 0.5327, 0.9922, 0.613], ["Mg", 0.8278, 0.8217, 0.6302], ["Al", 0.1586, 0.1772, 0.9488], ["O", 0.6507, 0.3078, 0.8661], ["Mg", 0.1948, 0.8463, 0.891], ["O", 0.4312, 0.9687, 0.7823]]}, "structure_after_r2scan": {"lattice_angstrom": [[9.567, 5.524, 0.0], [-9.567, 5.524, 0.0], [0.0, 0.0, 48.685]], "sites_fractional": [["Ga", 0.9978, 0.4983, 0.5756], ["Ga", 0.1662, 0.8313, 0.5765], ["Ga", 0.0015, 0.9975, 0.5781], ["Ga", 0.1658, 0.3364, 0.5765], ["Ga", 0.3368, 0.6676, 0.5767], ["Ga", 0.3258, 0.1573, 0.5764], ["Ga", 0.4998, 0.4968, 0.5765], ["Ga", 0.6665, 0.8302, 0.5755], ["Ga", 0.4994, 0.996, 0.5758], ["Ga", 0.6652, 0.3311, 0.5744], ["Ga", 0.8332, 0.6668, 0.5751], ["Ga", 0.837, 0.1678, 0.5761], ["N", 0.1671, 0.6638, 0.5642], ["N", 0.3333, 0.9956, 0.5627], ["N", 0.1636, 0.1675, 0.564], ["N", 0.3338, 0.501, 0.5632], ["N", 0.5001, 0.8308, 0.5624], ["N", 0.4957, 0.3263, 0.5632], ["N", 0.6654, 0.6634, 0.5625], ["N", 0.8357, 0.9996, 0.564], ["N", 0.6673, 0.1647, 0.5632], ["N", 0.8328, 0.4985, 0.5626], ["N", 0.001, 0.8325, 0.5627], ["N", 0.0, 0.3348, 0.5623], ["Ga", 0.1672, 0.6666, 0.5234], ["Ga", 0.3335, 0.9996, 0.523], ["Ga", 0.1659, 0.1668, 0.5236], ["Ga", 0.3334, 0.5004, 0.5233], ["Ga", 0.4999, 0.8328, 0.5228], ["Ga", 0.4989, 0.3323, 0.5231], ["Ga", 0.6662, 0.666, 0.5229], ["Ga", 0.8344, 0.0001, 0.5235], ["Ga", 0.6668, 0.1661, 0.523], ["Ga", 0.8335, 0.5002, 0.5226], ["Ga", 0.0004, 0.8338, 0.5231], ["Ga", 0.0003, 0.3336, 0.5227], ["N", 0.0, 0.5, 0.5098], ["N", 0.1667, 0.8333, 0.5098], ["N", 0.0, 0.0, 0.5098], ["N", 0.1667, 0.3333, 0.5098], ["N", 0.3333, 0.6667, 0.5098], ["N", 0.3333, 0.1667, 0.5098], ["N", 0.5, 0.5, 0.5098], ["N", 0.6667, 0.8333, 0.5098], ["N", 0.5, 0.0, 0.5098], ["N", 0.6667, 0.3333, 0.5098], ["N", 0.8333, 0.6667, 0.5098], ["N", 0.8333, 0.1667, 0.5098], ["Ga", 0.0, 0.5, 0.4696], ["Ga", 0.1667, 0.8333, 0.4696], ["Ga", 0.0, 0.0, 0.4696], ["Ga", 0.1667, 0.3333, 0.4696], ["Ga", 0.3333, 0.6667, 0.4696], ["Ga", 0.3333, 0.1667, 0.4696], ["Ga", 0.5, 0.5, 0.4696], ["Ga", 0.6667, 0.8333, 0.4696], ["Ga", 0.5, 0.0, 0.4696], ["Ga", 0.6667, 0.3333, 0.4696], ["Ga", 0.8333, 0.6667, 0.4696], ["Ga", 0.8333, 0.1667, 0.4696], ["N", 0.1667, 0.6667, 0.4565], ["N", 0.3333, 1.0, 0.4565], ["N", 0.1667, 0.1667, 0.4565], ["N", 0.3333, 0.5, 0.4565], ["N", 0.5, 0.8333, 0.4565], ["N", 0.5, 0.3333, 0.4565], ["N", 0.6667, 0.6667, 0.4565], ["N", 0.8333, 1.0, 0.4565], ["N", 0.6667, 0.1667, 0.4565], ["N", 0.8333, 0.5, 0.4565], ["N", 0.0, 0.8333, 0.4565], ["N", 1.0, 0.3333, 0.4565], ["Ga", 0.1667, 0.6667, 0.4163], ["Ga", 0.3333, 1.0, 0.4163], ["Ga", 0.1667, 0.1667, 0.4163], ["Ga", 0.3333, 0.5, 0.4163], ["Ga", 0.5, 0.8333, 0.4163], ["Ga", 0.5, 0.3333, 0.4163], ["Ga", 0.6667, 0.6667, 0.4163], ["Ga", 0.8333, 1.0, 0.4163], ["Ga", 0.6667, 0.1667, 0.4163], ["Ga", 0.8333, 0.5, 0.4163], ["Ga", 0.0, 0.8333, 0.4163], ["Ga", 1.0, 0.3333, 0.4163], ["N", 0.0, 0.5, 0.4031], ["N", 0.1667, 0.8333, 0.4031], ["N", 0.0, 0.0, 0.4031], ["N", 0.1667, 0.3333, 0.4031], ["N", 0.3333, 0.6667, 0.4031], ["N", 0.3333, 0.1667, 0.4031], ["N", 0.5, 0.5, 0.4031], ["N", 0.6667, 0.8333, 0.4031], ["N", 0.5, 0.0, 0.4031], ["N", 0.6667, 0.3333, 0.4031], ["N", 0.8333, 0.6667, 0.4031], ["N", 0.8333, 0.1667, 0.4031], ["Ga", 0.0, 0.5, 0.3629], ["Ga", 0.1667, 0.8333, 0.3629], ["Ga", 0.0, 0.0, 0.3629], ["Ga", 0.1667, 0.3333, 0.3629], ["Ga", 0.3333, 0.6667, 0.3629], ["Ga", 0.3333, 0.1667, 0.3629], ["Ga", 0.5, 0.5, 0.3629], ["Ga", 0.6667, 0.8333, 0.3629], ["Ga", 0.5, 0.0, 0.3629], ["Ga", 0.6667, 0.3333, 0.3629], ["Ga", 0.8333, 0.6667, 0.3629], ["Ga", 0.8333, 0.1667, 0.3629], ["N", 0.1667, 0.6667, 0.3498], ["N", 0.3333, 1.0, 0.3498], ["N", 0.1667, 0.1667, 0.3498], ["N", 0.3333, 0.5, 0.3498], ["N", 0.5, 0.8333, 0.3498], ["N", 0.5, 0.3333, 0.3498], ["N", 0.6667, 0.6667, 0.3498], ["N", 0.8333, 1.0, 0.3498], ["N", 0.6667, 0.1667, 0.3498], ["N", 0.8333, 0.5, 0.3498], ["N", 0.0, 0.8333, 0.3498], ["N", 1.0, 0.3333, 0.3498], ["H", 0.3333, 1.0, 0.3288], ["H", 0.1667, 0.1667, 0.3288], ["H", 0.3333, 0.5, 0.3288], ["H", 0.5, 0.8333, 0.3288], ["H", 0.6667, 0.6667, 0.3288], ["H", 0.6667, 0.1667, 0.3288], ["H", 0.8333, 0.5, 0.3288], ["H", 0.0, 0.8333, 0.3288], ["H", 1.0, 0.3333, 0.3288], ["Ga", 0.9994, 0.5028, 0.0005], ["Ga", 0.1708, 0.835, 0.0001], ["Ga", 0.0013, 0.0017, 0.9986], ["Ga", 0.1642, 0.3339, 0.0011], ["Ga", 0.3343, 0.6673, 0.0013], ["Ga", 0.3303, 0.1697, 0.0009], ["Ga", 0.5019, 0.5031, 0.0029], ["Ga", 0.6679, 0.8335, 0.9992], ["Ga", 0.4992, 0.999, 0.0004], ["Ga", 0.6631, 0.3351, 0.0003], ["Ga", 0.839, 0.6706, 0.9986], ["Ga", 0.836, 0.1726, 0.9975], ["N", 0.1688, 0.6683, 0.0139], ["N", 0.3344, 0.0037, 0.0127], ["N", 0.1637, 0.1664, 0.014], ["N", 0.3326, 0.5009, 0.0138], ["N", 0.5026, 0.8348, 0.0136], ["N", 0.4978, 0.3342, 0.0143], ["N", 0.6725, 0.6696, 0.0134], ["N", 0.8337, 0.0032, 0.0114], ["N", 0.6661, 0.1677, 0.0123], ["N", 0.8308, 0.501, 0.0128], ["N", 0.0049, 0.8374, 0.0128], ["N", 0.9981, 0.3361, 0.0135], ["Ga", 0.1668, 0.6667, 0.0535], ["Ga", 0.3333, 0.0004, 0.0532], ["Ga", 0.1657, 0.166, 0.0535], ["Ga", 0.3326, 0.4999, 0.0537], ["Ga", 0.501, 0.8338, 0.0534], ["Ga", 0.4998, 0.3331, 0.0539], ["Ga", 0.6687, 0.6678, 0.0533], ["Ga", 0.8337, 0.001, 0.0522], ["Ga", 0.6672, 0.1668, 0.0527], ["Ga", 0.8329, 0.5005, 0.053], ["Ga", 0.0007, 0.8342, 0.0529], ["Ga", 0.9991, 0.3333, 0.0532], ["N", 0.0, 0.5, 0.0665], ["N", 0.1667, 0.8333, 0.0665], ["N", 0.0, 0.0, 0.0665], ["N", 0.1667, 0.3333, 0.0665], ["N", 0.3333, 0.6667, 0.0665], ["N", 0.3333, 0.1667, 0.0665], ["N", 0.5, 0.5, 0.0665], ["N", 0.6667, 0.8333, 0.0665], ["N", 0.5, 0.0, 0.0665], ["N", 0.6667, 0.3333, 0.0665], ["N", 0.8333, 0.6667, 0.0665], ["N", 0.8333, 0.1667, 0.0665], ["Ga", 0.0, 0.5, 0.1067], ["Ga", 0.1667, 0.8333, 0.1067], ["Ga", 0.0, 0.0, 0.1067], ["Ga", 0.1667, 0.3333, 0.1067], ["Ga", 0.3333, 0.6667, 0.1067], ["Ga", 0.3333, 0.1667, 0.1067], ["Ga", 0.5, 0.5, 0.1067], ["Ga", 0.6667, 0.8333, 0.1067], ["Ga", 0.5, 0.0, 0.1067], ["Ga", 0.6667, 0.3333, 0.1067], ["Ga", 0.8333, 0.6667, 0.1067], ["Ga", 0.8333, 0.1667, 0.1067], ["N", 0.1667, 0.6667, 0.1198], ["N", 0.3333, 1.0, 0.1198], ["N", 0.1667, 0.1667, 0.1198], ["N", 0.3333, 0.5, 0.1198], ["N", 0.5, 0.8333, 0.1198], ["N", 0.5, 0.3333, 0.1198], ["N", 0.6667, 0.6667, 0.1198], ["N", 0.8333, 1.0, 0.1198], ["N", 0.6667, 0.1667, 0.1198], ["N", 0.8333, 0.5, 0.1198], ["N", 0.0, 0.8333, 0.1198], ["N", 1.0, 0.3333, 0.1198], ["Ga", 0.1667, 0.6667, 0.16], ["Ga", 0.3333, 1.0, 0.16], ["Ga", 0.1667, 0.1667, 0.16], ["Ga", 0.3333, 0.5, 0.16], ["Ga", 0.5, 0.8333, 0.16], ["Ga", 0.5, 0.3333, 0.16], ["Ga", 0.6667, 0.6667, 0.16], ["Ga", 0.8333, 1.0, 0.16], ["Ga", 0.6667, 0.1667, 0.16], ["Ga", 0.8333, 0.5, 0.16], ["Ga", 0.0, 0.8333, 0.16], ["Ga", 1.0, 0.3333, 0.16], ["N", 0.0, 0.5, 0.1732], ["N", 0.1667, 0.8333, 0.1732], ["N", 0.0, 0.0, 0.1732], ["N", 0.1667, 0.3333, 0.1732], ["N", 0.3333, 0.6667, 0.1732], ["N", 0.3333, 0.1667, 0.1732], ["N", 0.5, 0.5, 0.1732], ["N", 0.6667, 0.8333, 0.1732], ["N", 0.5, 0.0, 0.1732], ["N", 0.6667, 0.3333, 0.1732], ["N", 0.8333, 0.6667, 0.1732], ["N", 0.8333, 0.1667, 0.1732], ["Ga", 0.0, 0.5, 0.2134], ["Ga", 0.1667, 0.8333, 0.2134], ["Ga", 0.0, 0.0, 0.2134], ["Ga", 0.1667, 0.3333, 0.2134], ["Ga", 0.3333, 0.6667, 0.2134], ["Ga", 0.3333, 0.1667, 0.2134], ["Ga", 0.5, 0.5, 0.2134], ["Ga", 0.6667, 0.8333, 0.2134], ["Ga", 0.5, 0.0, 0.2134], ["Ga", 0.6667, 0.3333, 0.2134], ["Ga", 0.8333, 0.6667, 0.2134], ["Ga", 0.8333, 0.1667, 0.2134], ["N", 0.1667, 0.6667, 0.2265], ["N", 0.3333, 1.0, 0.2265], ["N", 0.1667, 0.1667, 0.2265], ["N", 0.3333, 0.5, 0.2265], ["N", 0.5, 0.8333, 0.2265], ["N", 0.5, 0.3333, 0.2265], ["N", 0.6667, 0.6667, 0.2265], ["N", 0.8333, 1.0, 0.2265], ["N", 0.6667, 0.1667, 0.2265], ["N", 0.8333, 0.5, 0.2265], ["N", 0.0, 0.8333, 0.2265], ["N", 1.0, 0.3333, 0.2265], ["H", 0.3333, 1.0, 0.2475], ["H", 0.1667, 0.1667, 0.2475], ["H", 0.3333, 0.5, 0.2475], ["H", 0.5, 0.8333, 0.2475], ["H", 0.6667, 0.6667, 0.2475], ["H", 0.6667, 0.1667, 0.2475], ["H", 0.8333, 0.5, 0.2475], ["H", 0.0, 0.8333, 0.2475], ["H", 1.0, 0.3333, 0.2475], ["Al", 0.4839, 0.3449, 0.9502], ["O", 0.1532, 0.9547, 0.7725], ["O", 0.2289, 0.7086, 0.8672], ["O", 0.1926, 0.8105, 0.9622], ["O", 0.3565, 0.6872, 0.6165], ["Mg", 0.275, 0.4737, 0.7942], ["O", 0.7642, 0.3216, 0.7196], ["O", 0.806, 0.7878, 0.6695], ["O", 0.537, 0.3588, 0.768], ["O", 0.5903, 0.5641, 0.6879], ["Mg", 0.393, 0.3658, 0.7489], ["Al", 0.8165, 0.5026, 0.6267], ["Al", 0.1773, 0.4957, 0.6818], ["O", 0.4656, 0.7099, 0.7206], ["O", 0.0478, 0.6165, 0.8109], ["O", 0.1531, 0.3766, 0.6133], ["O", 0.0152, 0.3828, 0.6644], ["O", 0.5323, 0.7872, 0.8686], ["Al", 0.4069, 0.8399, 0.8767], ["O", 0.0476, 0.6946, 0.9134], ["Al", 0.1442, 0.5891, 0.8374], ["O", 0.7056, 0.7161, 0.7567], ["O", 0.2894, 0.5895, 0.8241], ["O", 0.8848, 0.7453, 0.7999], ["Mg", 0.6727, 0.1645, 0.6283], ["O", 0.4719, 0.4642, 0.6128], ["O", 0.6228, 0.7429, 0.8147], ["Al", 0.3522, 0.8285, 0.9478], ["O", 0.6608, 0.8208, 0.6131], ["O", 0.3191, 0.4766, 0.6691], ["Al", 0.0221, 0.9258, 0.7971], ["Mg", 0.0643, 0.567, 0.7712], ["O", 0.0935, 0.1994, 0.8513], ["Mg", 0.6986, 0.3553, 0.7551], ["Mg", 0.697, 0.9138, 0.8379], ["O", 0.6148, 0.3115, 0.963], ["Mg", 0.3378, 0.499, 0.63], ["O", 0.4587, 0.6194, 0.9152], ["O", 0.4787, 0.354, 0.9158], ["Mg", 0.2842, 0.8951, 0.7525], ["O", 0.0174, 0.4422, 0.8551], ["Al", 0.0231, 0.6752, 0.9479], ["O", 0.3441, 0.2307, 0.8678], ["O", 0.1834, 0.2181, 0.7519], ["O", 0.0055, 0.5208, 0.9631], ["Mg", 0.8244, 0.3544, 0.6823], ["Al", 0.5039, 0.6534, 0.9494], ["Mg", 0.3107, 0.0249, 0.8051], ["Al", 0.0893, 0.3069, 0.7443], ["O", 0.6796, 0.014, 0.7133], ["O", 0.3688, 0.6865, 0.963], ["O", 0.9791, 0.499, 0.616], ["Al", 0.3315, 0.3172, 0.8978], ["O", 0.4314, 0.0043, 0.6862], ["Al", 0.1406, 0.0439, 0.742], ["O", 0.3718, 0.3991, 0.8185], ["O", 0.9708, 0.9458, 0.7287], ["Al", 0.7517, 0.7935, 0.7908], ["O", 0.8541, 0.205, 0.6133], ["Mg", 0.6464, 0.164, 0.9501], ["Al", 0.59, 0.0131, 0.7852], ["O", 0.17, 0.8311, 0.6142], ["Al", 0.8762, 0.583, 0.8043], ["O", 0.6294, 0.8917, 0.768], ["Mg", 0.4701, 0.6113, 0.8371], ["Mg", 0.5931, 0.7462, 0.6885], ["O", 0.4359, 0.2835, 0.6639], ["Al", 0.7552, 0.1703, 0.7327], ["Mg", 0.6786, 0.2361, 0.829], ["O", 0.5918, 0.5652, 0.8646], ["O", 0.1396, 0.9294, 0.6651], ["O", 0.1739, 0.2186, 0.9147], ["O", 0.7043, 0.1741, 0.6656], ["Al", 0.5509, 0.7245, 0.7526], ["O", 0.0765, 0.9307, 0.8798], ["Mg", 0.9845, 0.538, 0.8868], ["Al", 0.5934, 0.018, 0.6833], ["Mg", 0.4729, 0.301, 0.6273], ["O", 0.7204, 0.4535, 0.8215], ["O", 0.8927, 0.676, 0.7075], ["Mg", 0.379, 0.1461, 0.6946], ["Mg", 0.9818, 0.8741, 0.6926], ["O", 0.8961, 0.9659, 0.7856], ["Al", 0.5926, 0.6846, 0.8899], ["O", 0.2902, 0.4291, 0.8759], ["O", 0.49, 0.9866, 0.9617], ["Mg", 0.8366, 0.9851, 0.7477], ["O", 0.6602, 0.0546, 0.8196], ["Al", 0.4557, 0.1651, 0.8606], ["O", 0.4023, 0.9949, 0.8722], ["Al", 0.1624, 0.9748, 0.6302], ["Mg", 0.01, 0.3623, 0.9453], ["Mg", 0.243, 0.8533, 0.6885], ["O", 0.1376, 0.0034, 0.8242], ["O", 0.8643, 0.9167, 0.8512], ["O", 0.3558, 0.8084, 0.9126], ["O", 0.8685, 0.5372, 0.7684], ["Mg", 0.1763, 0.683, 0.6344], ["O", 0.0074, 0.968, 0.6154], ["Mg", 0.2687, 0.5769, 0.9009], ["Al", 0.9975, 0.3461, 0.6294], ["O", 0.0114, 0.0114, 0.9603], ["Al", 0.2954, 0.6013, 0.7367], ["O", 0.1184, 0.4263, 0.7704], ["O", 0.8, 0.5013, 0.6617], ["O", 0.682, 0.1699, 0.7655], ["O", 0.3078, 0.1266, 0.6138], ["Al", 0.4274, 0.41, 0.6838], ["O", 0.3199, 0.2025, 0.9634], ["O", 0.2155, 0.6976, 0.746], ["O", 0.8288, 0.2039, 0.9603], ["O", 0.0695, 0.4367, 0.9089], ["O", 0.8865, 0.6999, 0.9617], ["O", 0.5606, 0.8641, 0.6629], ["O", 0.239, 0.9898, 0.7212], ["Al", 0.2725, 0.3128, 0.8472], ["O", 0.9184, 0.1845, 0.7384], ["O", 0.4693, 0.1787, 0.824], ["O", 0.2023, 0.6642, 0.6731], ["Mg", 0.8806, 0.7801, 0.8777], ["O", 0.7524, 0.7714, 0.9067], ["O", 0.3768, 0.3074, 0.7126], ["O", 0.6708, 0.3387, 0.6136], ["O", 0.8242, 0.6517, 0.6127], ["Al", 0.7667, 0.6173, 0.682], ["Al", 0.6945, 0.4797, 0.859], ["O", 0.1747, 0.4499, 0.7172], ["O", 0.137, 0.312, 0.9643], ["O", 0.8599, 0.5957, 0.8699], ["Al", 0.5251, 0.8403, 0.6281], ["Mg", 0.8401, 0.8343, 0.9422], ["O", 0.4982, 0.5021, 0.9646], ["Mg", 0.0695, 0.3263, 0.8766], ["Mg", 0.5194, 0.3598, 0.806], ["O", 0.6619, 0.7971, 0.9619], ["Al", 0.0469, 0.0205, 0.8534], ["Mg", 0.8587, 0.6862, 0.7453], ["O", 0.3967, 0.5585, 0.7616], ["O", 0.5287, 0.9883, 0.6129], ["Mg", 0.823, 0.8185, 0.6308], ["Al", 0.1539, 0.1754, 0.9487], ["O", 0.6327, 0.2971, 0.8662], ["Mg", 0.1828, 0.8472, 0.8897], ["O", 0.4108, 0.9581, 0.783]]}, "definitions": "The barrier for holes is the channel's valence edge less the insulator's, and that for electrons is the insulator's conduction edge less the channel's. By our own rule, the glass's valence edge passes over one filled level for every 20 anions, which in oxides usually puts it 0.2 to 0.7 eV under the highest, and with nitrogen can put it further. Its conduction edge passes over up to as many empty levels that are spread over fewer than ten atoms.", "run_times": ["r²SCAN and HSE06 on the channel's crystal (4 atoms): 11 s on 16 vCPUs (Intel Xeon).", "melt, quench and vibrations of the glass with PET-MAD, 6 runs (126 atoms): 1,269 to 2,663 s each on 4 vCPUs (AMD EPYC, Intel Xeon).", "r²SCAN relaxation of the glass in the DFT code, 6 runs (126 atoms): 90 to 244 s each on 16 vCPUs (AMD EPYC, Intel Xeon).", "levels of the glass in the DFT code, once with HSE06 and twice with dielectric-dependent PBE0, 6 runs (126 atoms): 185 to 324 s each on 16 vCPUs (AMD EPYC).", "melt and quench of the insulator on the channel with PET-MAD, 10 runs (312 atoms): 692 to 1,332 s each on 16 vCPUs (AMD EPYC, Intel Xeon).", "r²SCAN relaxation of the stack in the DFT code, 10 runs (402 atoms): 285 to 746 s each on 16 vCPUs (AMD EPYC, Intel Xeon)."]}